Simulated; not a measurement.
{"formula": "Mg6ZnIn2", "space_group": "P-62m", "property": "electron–phonon coupling and superconductivity", "method": {"name": "An attempt at harmonic phonons and their coupling to the electrons by linear response in r²SCAN, without spin–orbit coupling", "program": "dft", "known_error": "In our tests, several metals that have been made had an imaginary phonon in PBEsol, and of the 48 that didn't, three had one in r²SCAN."}, "structure": {"cell": {"a": 8.07, "c": 3.419}, "sites": [["Mg", "3f", 0.3675, 0, 0], ["Mg", "3g", 0.7333, 0, 0.5], ["Zn", "1a", 0, 0, 0], ["In", "2d", "1/3", "2/3", 0.5]], "relaxed_in": "r²SCAN", "starting_structure": "a calculated one from the Alexandria database"}, "values": {"electron_phonon_coupling_lambda": null, "superconducting_temperature_K": null}, "ground_state": {"method": "r²SCAN", "program": "dft", "energy_above_hull_meV_per_atom": 7, "magnetic_order": "none"}, "notes_on_the_results": {"notes": ["No value is given. In r²SCAN it has an imaginary harmonic phonon, of 3.5i meV at q = (0.5, 0, 0.5) in the reciprocal axes of the cell that is given. The crystal may distort, or be held by its atoms' own motion, or the functional may be wrong. A mode this small can also come from too few k-points. In that phonon, Mg has 49% of the atoms' mean square displacement and Zn 45%. That displacement is 53% in the plane of a and b and 47% along c. Of the mean square motion between Mg and its nearest neighbours (Mg, In and Zn), 4% is along the bonds and the rest across them."]}, "run_times": {"this_property": ["r²SCAN single point, 2 runs (9 atoms): 6 s (63 k-points) and 19 s (540 k-points) on 4 vCPUs (Intel Xeon).", "r²SCAN relaxation (9 atoms, 275 k-points, 4 steps): 20 s on 4 vCPUs (Intel Xeon).", "r²SCAN DFPT electron–phonon coupling with its ground state, Boltzmann resistivity and Eliashberg equations, stopped early after an imaginary phonon (9 atoms, 128 k-points, 16-point q-mesh): 91 s on 60 vCPUs (Intel Xeon).", "Together these used 94 vCPU-minutes."]}}